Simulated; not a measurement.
{"reaction": "Se(OMe)2 → SeH(OMe) + HCHO", "what": "β-Hydride elimination from OMe in dimethoxoselenium, in the gas", "ligands": {"OMe": "methoxo"}, "about": "Each species is calculated as one uncharged molecule in vacuum, in its lowest form found, whatever its form in a real solid, liquid or vapour. Molecules are chosen to fill series, and some have never been made.", "series": ["β-Hydride elimination from OMe in M(OMe)2, in the gas", "β-Hydride elimination from X in SeX2, in the gas"], "method": {"program": "The DFT code, in Gaussian basis sets, with all electrons and scalar relativity (X2C).", "structures": "Shapes, conformers and spins were searched with the learned potential OrbMol-v2. The lowest few of each spin were then relaxed in PBE0-D3(BJ), which also gave the harmonic vibrations. That used x2c-TZVPPall on C and H, and the energies' basis on other atoms.", "energies": "Single points on those structures, each with a search for lower electronic states, in x2c-TZVPPall (quadruple zeta from K on) with added diffuse functions, and with no counterpoise correction. Open shells are unrestricted, and so is a singlet where that lowers it. Each species has the spin that is lowest in ωB97M-V, which is the main method. ωB97M(2) is a double hybrid.", "CCSD(T)": "On restricted Hartree–Fock orbitals, in x2c-TZVPPall, plus MP2's change on going to x2c-QZVPPall with added diffuse functions. Hf to Hg instead have cc-pwCVTZ-PP and cc-pwCVQZ-PP, with core potentials. The valence is correlated, with any shells just under it, and the rest is frozen. It isn't extrapolated to a complete basis.", "thermal_terms": "An ideal gas at 1 bar, of rigid rotors with PBE0-D3(BJ)'s unscaled harmonic vibrations. The entropy of modes under about 100 cm⁻¹ is damped by Grimme's formula. Only one conformer counts, so entropies and free energies of floppy molecules are rough. All the methods share these terms, and the spin–orbit shift.", "charges_and_bond_orders": "Intrinsic charges and spin populations come from the DFT code's own form of intrinsic atomic orbitals, and bond orders are Wiberg–Mayer indices in similar orbitals.", "spin_orbit_coupling": "Only degenerate radicals' first-order lowering is counted, from their PBE0 orbitals, or for a free atom from the DFT code's built-in PBE atom."}, "check_against_measurements": "This kind of step is unchecked, as the check had no such case. On 16 measured enthalpies of reductive elimination (of H2, CH4, SiH4 or a halogen, mostly from groups 13 and 14), ωB97M-V is off by a mean of 11 kJ/mol (3.7%), and passes the marks that were set beforehand.", "check_of_the_search": "Of 139 random reactions that were searched again, with 2.5 times the effort and other random starts, 0 of 263 species and 2 of 32 saddles came out over 4 kJ/mol lower. The largest fall in a barrier was 41 kJ/mol (13%). The reaction enthalpies moved by a mean of 0.1 kJ/mol (0.04%). That leaves out 1 whose repeat hadn't ended.", "products_less_reactants": {"enthalpy_at_298_K_kJ_per_mol": {"ωB97M-V": 40.8, "PBE0-D3(BJ)": 48.8, "r²SCAN-D4": 49.9, "ωB97M(2)": 43.2, "CCSD(T)": 35.2}, "agreement": "The 5 values agree on its sign. They span 15 kJ/mol, or 36% of ωB97M-V's.", "its_parts_kJ_per_mol": {"ωB97M-V electronic energy": 59.1, "spin–orbit shift": 0.0, "PBE0-D3(BJ) zero-point energy": -21.4, "heating to 298 K": 3.0}, "PBE0-D3(BJ)_entropy_at_298_K_J_per_mol_K": 163, "ωB97M-V_Gibbs_energy_at_1_bar_kJ_per_mol": {"298 K": -8, "500 K": -42, "700 K": -76}, "D3(BJ)_dispersion's_part_of_PBE0's_value_kJ_per_mol": 6.3}, "barrier": {"path": "One step, in the reactant's spin, in which a hydrogen moves from the ligand's β carbon to the centre, through a four-membered ring. No other mechanism was searched, and one may be faster.", "search": "It's the lowest found in 24 tries with the learned potential OrbMol-v2, refined in PBE0-D3(BJ). It was followed downhill to both sides in PBE0-D3(BJ) too.", "check_against_measurements": "This reaction counts as unchecked, as the check had too few cases like it. A check on 9 measured activation energies (of β-hydride elimination from alkyls of B, Al and Ga, and of the decay of SiH4, Si2H6 and GeH4) missed its marks, as only 5 gave a saddle in PBE0. With ωB97M-V added for such saddles, 9 of the same cases give one, and ωB97M-V is off by a mean of 10 kJ/mol (6.3%), and most on Si2H6, whose saddle lies under its products. Its changes between like molecules are 83% off, and too few are clear for a verdict.", "from_the_separate_reactants_to_the_saddle_without_tunnelling": {"enthalpy_at_298_K_kJ_per_mol": {"ωB97M-V": 203.8, "PBE0-D3(BJ)": 178.7, "r²SCAN-D4": 162.5, "ωB97M(2)": 199.7, "CCSD(T)": 193.5}, "agreement": "The 5 values agree on its sign. They span 41 kJ/mol, or 20% of ωB97M-V's.", "its_parts_kJ_per_mol": {"ωB97M-V electronic energy": 221.3, "spin–orbit shift": 0.0, "PBE0-D3(BJ) zero-point energy": -16.1, "heating to 298 K": -1.4}, "PBE0-D3(BJ)_entropy_at_298_K_J_per_mol_K": -7, "ωB97M-V_Gibbs_energy_at_1_bar_kJ_per_mol": {"298 K": 206, "500 K": 207, "700 K": 207}, "D3(BJ)_dispersion's_part_of_PBE0's_value_kJ_per_mol": 1.3}, "saddle_in_PBE0-D3(BJ)": {"imaginary_wavenumber_cm⁻¹": 461, "breaking": [{"bond": "C–H", "length_Å": 1.315, "order": 0.51}, {"bond": "Se–O", "length_Å": 2.204, "order": 0.45}], "forming": [{"bond": "Se–H", "length_Å": 1.775, "order": 0.39}], "moving_hydrogen's_intrinsic_charge_e": 0.1, "centre's_intrinsic_charge_e": 0.53, "atoms_Å": "Se 0.000 0.000 0.000; C 1.249 2.108 0.136; O 0.661 1.714 1.218; H 0.823 2.977 -0.388; H 2.345 2.024 0.091; H 0.991 1.230 -0.808; C -2.104 -1.562 -0.907; O -0.772 -1.552 -0.426; H -2.114 -2.011 -1.903; H -2.715 -2.174 -0.239; H -2.519 -0.552 -0.957"}}, "rates": {"method": "Transition-state theory for this one path, with no tunnelling or recrossing. It's capped where the step or its reverse would outrun the collisions of hard spheres 5 Å across. It's the forward rate alone, in the high-pressure limit, so a small molecule at a reactor's pressure can be far slower, and a surface far faster. The rates aren't checked against measurements, and an error of 10 kJ/mol changes one 8-fold at 300 °C. The methods share their entropies, whose error can be tenfold too, and isn't in the spread.", "200 °C": {"log10_of_the_rate_per_s": {"ωB97M-V": -9.8, "PBE0-D3(BJ)": -7.0, "r²SCAN-D4": -5.2, "ωB97M(2)": -9.3, "CCSD(T)": -8.7}, "spread_across_methods_in_powers_of_ten": 4.6, "in_ωB97M-V": {"set_by": "the saddle", "ΔH_kJ_per_mol": 203, "log10_of_the_prefactor_of_exp(−ΔH/RT)_per_s": 12.7}}, "300 °C": {"log10_of_the_rate_per_s": {"ωB97M-V": -5.8, "PBE0-D3(BJ)": -3.5, "r²SCAN-D4": -2.0, "ωB97M(2)": -5.4, "CCSD(T)": -4.8}, "spread_across_methods_in_powers_of_ten": 3.8, "in_ωB97M-V": {"set_by": "the saddle", "ΔH_kJ_per_mol": 203, "log10_of_the_prefactor_of_exp(−ΔH/RT)_per_s": 12.7}}, "400 °C": {"log10_of_the_rate_per_s": {"ωB97M-V": -2.9, "PBE0-D3(BJ)": -1.0, "r²SCAN-D4": 0.3, "ωB97M(2)": -2.6, "CCSD(T)": -2.1}, "spread_across_methods_in_powers_of_ten": 3.2, "in_ωB97M-V": {"set_by": "the saddle", "ΔH_kJ_per_mol": 203, "log10_of_the_prefactor_of_exp(−ΔH/RT)_per_s": 12.8}}}, "species": [{"species": "Se(OMe)2", "name": "dimethoxoselenium", "formula": "C2H6O2Se", "spin": "singlet", "starts_relaxed": {"by the learned potential": 32, "by DFT, until clearly higher": 1}, "in_PBE0-D3(BJ)": {"bonds_to_the_centre": [{"ligand": "OMe", "count": 2, "distances_Å": {"Se–O": 1.778}, "bond_order": 0.88, "relaxed_force_constant_N_per_m": 354, "ligand's_intrinsic_charge_e": -0.33}], "angles_degrees": {"O–Se–O": [101]}, "centre's_charge_e": {"intrinsic": 0.67, "Bader": 0.97}, "dipole_moment_D": 0.6, "highest_filled_level_eV": -6.4, "orbital_gap_eV": 5.57, "zero_point_energy_kJ_per_mol": 221.0, "entropy_at_298_K_J_per_mol_K": 355, "strongest_harmonic_infrared_bands_[cm⁻¹,km/mol]": [[618, 93], [1051, 189], [1068, 57], [3032, 101], [3110, 45]], "atoms_Å": "Se 0.000 0.000 0.000; C 0.569 2.392 -1.139; O 1.126 1.137 -0.775; H 0.135 2.899 -0.273; H 1.390 2.990 -1.537; H -0.197 2.275 -1.909; C -0.282 -1.496 -2.243; O -0.938 -0.555 -1.405; H -1.005 -1.782 -3.009; H 0.593 -1.052 -2.723; H 0.025 -2.382 -1.682"}}, {"species": "SeH(OMe)", "name": "hydrido(methoxo)selenium", "formula": "CH4OSe", "spin": "singlet", "starts_relaxed": {"by the learned potential": 32, "by DFT, until clearly higher": 3}, "in_PBE0-D3(BJ)": {"bonds_to_the_centre": [{"ligand": "H", "count": 1, "distances_Å": {"Se–H": 1.477}, "bond_order": 0.96, "relaxed_force_constant_N_per_m": 323, "ligand's_intrinsic_charge_e": 0.06}, {"ligand": "OMe", "count": 1, "distances_Å": {"Se–O": 1.793}, "bond_order": 0.89, "relaxed_force_constant_N_per_m": 348, "ligand's_intrinsic_charge_e": -0.33}], "angles_degrees": {"H–Se–O": [97]}, "centre's_charge_e": {"intrinsic": 0.27, "Bader": 0.59}, "dipole_moment_D": 1.39, "highest_filled_level_eV": -6.79, "orbital_gap_eV": 5.56, "zero_point_energy_kJ_per_mol": 129.5, "entropy_at_298_K_J_per_mol_K": 299, "strongest_harmonic_infrared_bands_[cm⁻¹,km/mol]": [[625, 32], [1077, 94], [2355, 33], [3017, 49], [3088, 33]], "atoms_Å": "Se 0.000 0.000 0.000; H -1.099 -0.831 0.532; C -0.287 -1.133 -2.443; O -0.571 0.037 -1.699; H -0.846 -1.994 -2.062; H 0.780 -1.370 -2.435; H -0.605 -0.926 -3.466"}}, {"species": "HCHO", "name": "formaldehyde", "formula": "CH2O", "smiles": "C=O", "spin": "singlet"}], "run_times": ["search over shapes, conformers and spins, with the learned potential OrbMol-v2, 3 runs (4 to 11 atoms): 12 to 66 s each on 4 vCPUs (AMD EPYC, Intel Xeon).", "PBE0-D3(BJ) relaxations and vibrations, in the DFT code, 3 runs (4 to 11 atoms): 8 to 134 s each on 4 vCPUs (AMD EPYC).", "single points in four functionals, with PBE0's charges and bond orders, in the DFT code, 4 runs (4 to 11 atoms): 11 to 152 s each on 4 vCPUs (AMD EPYC).", "CCSD(T) in a triple-zeta basis, and MP2 in a quadruple-zeta one, in the DFT code, 2 runs (11 atoms): 34 to 68 s each on 16 vCPUs (AMD EPYC).", "CCSD(T) in a triple-zeta basis, and MP2 in a quadruple-zeta one, in the DFT code (7 atoms): 26 s on 8 vCPUs (AMD EPYC).", "CCSD(T) in a triple-zeta basis, and MP2 in a quadruple-zeta one, in the DFT code (4 atoms): 4 s on 4 vCPUs (AMD EPYC).", "search for the saddle point, with the learned potential OrbMol-v2 (11 atoms): 191 s on 4 vCPUs (AMD EPYC).", "PBE0-D3(BJ) saddle search and vibrations, in the DFT code (11 atoms): 357 s on 4 vCPUs (AMD EPYC)."]}